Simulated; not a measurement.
{"what": "The least recoil energy that knocks Cl off a surface, as in sputtering and in the ion step of plasma atomic layer etching", "surface": "bare Si(100), with buckled dimers (p(2×2)), then modified (added HCl: 6 in the cell, or 5.1 per nm²)", "kick": "It's given to the Cl atom, along the outward normal.", "series": "Other records change the material, its ending, the modifier, its coverage, the kicked atoms or the angle.", "method": "Born–Oppenheimer molecular dynamics in plane-wave PAW DFT, with r²SCAN in VASP, a cutoff of 400 eV and no dipole correction. It has a shifted 2×2 mesh, Gaussian smearing of 0.08 eV, whose free energy it follows, and the PAW files Cl, H and Si.", "search": "The kicked atoms are given one common velocity, and the rest start still, at 0 K. Velocity Verlet moves them on VASP's forces, with no thermostat and a time step that keeps each move under about 0.1 Å. As bonds stretch, the electrons are solved again from spin-polarised starts, and a lower state is taken. A trial near the threshold then goes back to about where that state became the lower. The energy that it still gains is added to the outward motion of the kicked atoms and their ligands. A trial ends once the leading atom has turned back, or has come clear, with whatever it carries, by 2.5 Å more than the covalent radii's sum and at least 4 Å, or by 0.8 Å less once it's over the whole slab and pulled by under 0.2 eV/Å. One that does neither in 1.6 ps or 700 steps, or that nears the slab's next image, counts as not leaving. One that is clear counts as leaving if it has energy to spare. That is its kinetic energy along the normal, less the binding that remains and the numerical drift of the total energy, of which a hot molecule, or one with atoms that weren't kicked, is charged only its rise's share. The binding comes from the slab and the fragment calculated apart, each neutral and as it stands. Kicks are tried until one that takes it off and one that doesn't lie within 6%. That assumes that a stronger kick never does less, which can fail where the atom runs into others or can take them with it. Where that seemed likely, a weaker kick was tried too.", "limits": "This is one site and one direction, and counts only the first flight. What leaves is taken to be neutral, and the electrons stay in their lowest state that was found. Their total spin is free to change, which a real flight may be too quick for, and would then cost more. There are no vibrations, which would spread the threshold, and no spin–orbit coupling, which would lower it for a heavy open-shell atom. It isn't the ion energy at which sputtering begins, since an ion passes on only part of its energy, and that has to be turned outwards.", "check_against_measurements": "Three thresholds in r²SCAN were checked against electron-beam damage. A threshold's largest part is the energy to free an atom, which was checked by 24 elements' cohesive energies, without zero-point or spin–orbit terms. In r²SCAN those are a mean of 0.36 eV (6%) off, and the differences between elements 0.51 eV (25%), of which 94% have the right sign. The three thresholds meet the marks that were set beforehand, but those differences miss theirs, of 20%, so a comparison between elemental solids is rough. Its bonds to other elements weren't checked.", "slab": "Cl₆H₂₂Si₅₆, over 118 Å². The slab was cut from the bulk crystal, with 7 atomic layers and an H-capped back. The lowest 2 layers and their H are held. Of the surface before its modification: The p(2×2) buckling stands in for the real face's closely related c(4×2). The modified layer is the lowest, in r²SCAN+rVV10 in our DFT code, of those that learned potentials proposed after 10,614 trial structures. A plasma leaves a layer that is less ordered, and often thicker. Its lattice is r²SCAN+rVV10's, from our DFT code. Its free atoms were relaxed in r²SCAN in VASP, to a largest force of 0.02 eV/Å.", "threshold_in_r²SCAN": {"eV": 5.1, "between_eV": [4.872, 5.14], "found": "where the spare energy vanishes, by interpolation", "the_Cl_leaves_just_above_it_as": "Cl", "ratio_to_the_frozen_removal_energy": 1.22}, "doubts": ["Some of these results are doubtful; see the notes after them."], "the_kicked_atoms": {"about": "In r²SCAN, before the kick. Bonds are judged by distance, up to 1.25 times the covalent radii's sum, but none is counted between a compound's cations, and only one for an H on a non-metal. Bader's charges scatter by about 0.1 e between like atoms, and divide a bond between the host's own atoms unreliably.", "kicked_mass_Da": 35.5, "depth_of_the_Cl_under_the_highest_atom_Å": 0.0, "bonds_to_the_rest_Å": {"Cl–Si": [2.06]}, "Bader_charges_e": {"the_kicked_Cl": -0.74, "mean_of_the_atoms_that_hold_it": {"Si": 1.36}}, "the_slab's_gap_on_these_k_points_eV": 1.68}, "frozen_removal_energy": {"about": "The energy to take the kicked atoms far away with every atom frozen, theirs and the slab's, as single points on the r²SCAN structure. The slab and the free atoms are each neutral, and each the lowest that a few starting spins led to. The other methods start from r²SCAN's electronic states, and only rVV10 has long-range dispersion. Nothing relaxes, so it's more than a desorption energy.", "eV": {"r²SCAN": 4.19, "r²SCAN+rVV10": 4.3, "PBEsol": 4.47, "RPBE": 3.93, "HSE06": 4.2}, "the_methods": "agree that it costs energy", "spread_eV": 0.54, "spread_%_of_r²SCAN's": 13.0, "moments_in_r²SCAN_μB": {"free Cl": 1, "the slab that is left": 1.0}}, "trials_in_r²SCAN": [{"kick_eV": 4.872, "outcome": "Cl comes clear, but would fall back", "after_fs": 155, "steps_calculated": 78, "highest_rise_Å": 3.07, "kinetic_energy_along_the_normal_eV": 0.1, "binding_that_remains_eV": 0.83, "spare_eV": -0.76, "gained_by_changes_of_spin_state_eV": 0.03, "drift_of_the_total_energy_%_of_the_kick": 0.6}, {"kick_eV": 5.14, "outcome": "Cl leaves", "after_fs": 99, "steps_calculated": 53, "highest_rise_Å": 2.86, "kinetic_energy_along_the_normal_eV": 0.51, "binding_that_remains_eV": 0.35, "spare_eV": 0.13, "gained_by_changes_of_spin_state_eV": 0.02, "drift_of_the_total_energy_%_of_the_kick": 0.5}, {"kick_eV": 6.172, "outcome": "Cl leaves", "after_fs": 70, "steps_calculated": 35, "highest_rise_Å": 2.83, "kinetic_energy_along_the_normal_eV": 1.75, "binding_that_remains_eV": 0.31, "spare_eV": 1.41, "gained_by_changes_of_spin_state_eV": 0.03, "drift_of_the_total_energy_%_of_the_kick": 0.6}], "the_slowest_flight_that_left": {"about": "In r²SCAN, after the kick of 5.14 eV. The rise, the kinetic energy and the pull are along the normal, for the centre of mass of the kicked atoms with any ligands that hung on them, less any that have broken away. Their moment is that within the PAW spheres, which hold only part of it.", "columns": ["fs", "rise_Å", "kinetic_energy_eV", "the_cell's_potential_energy_eV", "pull_back_eV_per_Å", "moment_μB"], "rows": [[10.11, 0.51, 4.15, 0.95, 2.73, 0.0], [22.4, 1.04, 2.76, 2.11, 2.41, 0.0], [35.6, 1.5, 1.77, 2.96, 1.9, 0.0], [55.4, 2.03, 0.98, 3.79, 1.08, 0.36], [79.6, 2.52, 0.61, 4.23, 0.43, 0.46]], "hardest_pull_eV_per_Å": 2.75, "at_a_rise_of_Å": 0.6, "as_Cl_comes_clear": {"angle_from_the_normal_deg": 10, "kinetic_energy_of_its_sideways_motion_eV": 0.02, "kinetic_energy_of_the_slab_eV": 0.3, "largest_move_of_an_atom_of_the_slab_Å": 1.72}}, "least_energy_of_a_particle_that_could_give_the_kick": {"about": "By the kinematics of one elastic head-on collision, from the r²SCAN threshold. They hold only for one direct hit from behind the atom, as by an electron that has crossed a thin foil, and aren't thresholds for a plasma's ions.", "an_ion_eV": {"He": 14.0, "Ne": 5.52, "Ar": 5.12, "Kr": 6.1, "Xe": 7.62}, "an_electron_keV": 76.7}, "tests_of_the_method": {"The frozen removal energy in r²SCAN on a Γ-centred 3×3 mesh": {"eV": 4.19, "difference_eV": 0.0, "difference_%": 0.0}}, "structure": {"about": "In Å, with atoms counted from 0.", "cell": [[10.872, 0.0, 0.0], [0.0, 10.872, 0.0], [0.0, 0.0, 24.9]], "symbols": ["Si", "Si", "Si", "Si", "Si", "Si", "Si", "Si", "Si", "Si", "Si", "Si", "Si", "Si", "Si", "Si", "H", "H", "H", "H", "H", "H", "H", "H", "H", "H", "H", "H", "H", "H", "H", "H", "Si", "Si", "Si", "Si", "Si", "Si", "Si", "Si", "Si", "Si", "Si", "Si", "Si", "Si", "Si", "Si", "Si", "Si", "Si", "Si", "Si", "Si", "Si", "Si", "Si", "Si", "Si", "Si", "Si", "Si", "Si", "Si", "Si", "Si", "Si", "Si", "Si", "Si", "Si", "Si", "H", "Cl", "H", "H", "Cl", "Cl", "H", "Cl", "Cl", "H", "Cl", "H"], "positions": [[5.436, 5.436, 2.928], [8.154, 8.154, 2.928], [5.436, 0.0, 2.928], [8.154, 2.718, 2.928], [0.0, 5.436, 2.928], [2.718, 8.154, 2.928], [0.0, 0.0, 2.928], [2.718, 2.718, 2.928], [9.513, 6.795, 4.287], [1.359, 9.513, 4.287], [9.513, 1.359, 4.287], [1.359, 4.077, 4.287], [4.077, 6.795, 4.287], [6.795, 9.513, 4.287], [4.077, 1.359, 4.287], [6.795, 4.077, 4.287], [4.622, 4.638, 2.007], [6.25, 6.233, 2.007], [7.356, 7.339, 2.007], [8.951, 8.968, 2.007], [4.644, 10.056, 2.0], [6.227, 0.815, 2.0], [7.338, 1.927, 2.0], [8.969, 3.509, 2.0], [0.791, 6.251, 2.0], [10.08, 4.62, 2.0], [3.533, 8.945, 2.0], [1.903, 7.362, 2.0], [0.814, 0.798, 2.007], [10.057, 10.074, 2.007], [1.92, 1.904, 2.007], [3.515, 3.532, 2.007], [8.157, 5.423, 5.643], [0.012, 8.151, 5.641], [8.15, 0.013, 5.643], [10.864, 2.736, 5.647], [2.703, 5.439, 5.645], [5.423, 8.157, 5.641], [2.732, 10.87, 5.645], [5.442, 2.7, 5.646], [1.355, 6.798, 7.029], [4.08, 9.51, 7.028], [1.384, 1.389, 6.969], [4.051, 4.048, 6.969], [6.774, 6.772, 6.967], [9.533, 9.537, 6.967], [6.798, 1.356, 7.039], [9.509, 4.08, 7.039], [-0.017, 5.459, 8.408], [2.718, 8.154, 8.4], [0.042, 0.039, 8.304], [2.718, 2.718, 8.378], [5.393, 5.398, 8.303], [8.154, 8.154, 8.258], [5.452, 10.849, 8.408], [8.153, 2.718, 8.418], [4.105, 6.764, 9.71], [6.857, 9.454, 9.726], [4.062, 1.34, 9.733], [6.756, 4.126, 9.733], [9.449, 6.854, 9.727], [1.33, 9.544, 9.71], [9.55, 1.311, 9.734], [1.374, 4.095, 9.734], [2.649, 5.535, 11.072], [5.923, 7.652, 10.924], [2.767, -0.079, 11.074], [5.681, 2.466, 11.005], [7.64, 5.951, 10.942], [10.382, 8.657, 10.924], [8.665, 10.358, 10.942], [-0.253, 2.978, 11.003], [6.757, 1.457, 11.174], [8.07, 5.53, 12.916], [3.679, -1.025, 11.764], [2.015, 0.698, 12.084], [5.109, 2.932, 12.927], [5.452, 8.049, 12.896], [-1.33, 3.988, 11.151], [8.236, 10.778, 12.917], [0.296, 2.536, 12.938], [3.37, 4.789, 12.126], [10.851, 8.268, 12.899], [1.718, 6.501, 11.708]], "held_atoms": [0, 1, 2, 3, 4, 5, 6, 7, 8, 9, 10, 11, 12, 13, 14, 15, 16, 17, 18, 19, 20, 21, 22, 23, 24, 25, 26, 27, 28, 29, 30, 31], "kicked_atoms": [80], "direction_of_the_kick": [0, 0, 1], "moves_of_over_0.2_Å_by_the_end_of_the_trial_at_5.14_eV": {"Si 48": [0.02, -0.11, 0.18], "Si 62": [0.12, 0.09, 0.3], "Si 63": [-0.08, -0.12, 0.36], "Si 71": [0.31, -0.34, 0.52], "H 74": [-0.33, 0.34, 0.44], "H 75": [-0.34, 0.36, -0.32], "H 78": [0.63, -0.66, 1.45], "Cl 80": [-0.23, 0.19, 2.86]}}, "notes_on_the_results": {"doubts": ["At 4.872 eV much binding remained where the trajectory stopped, 0.83 eV (17% of the kick). That usually means that the fragment still shares charge with the slab, which r²SCAN exaggerates. Any further loss to the slab is neglected."]}, "run_times": ["r²SCAN relaxation in VASP (84 atoms): 362 s on 32 vCPUs (AMD EPYC).", "single point in VASP (r²SCAN), 7 runs (83 to 84 atoms): 186 to 429 s each on 32 vCPUs (AMD EPYC, Intel Xeon).", "single points of a free atom or molecule in VASP, in several spin states (r²SCAN) (1 atoms): 31 s on 16 vCPUs (AMD EPYC).", "a leg of a r²SCAN trajectory in VASP, 4 runs (84 atoms): 1,563 to 4,887 s each on 32 vCPUs (AMD EPYC).", "single points in VASP (r²SCAN, r²SCAN+rVV10, PBEsol, RPBE), 2 runs (83 to 84 atoms): 170 to 247 s each on 32 vCPUs (AMD EPYC).", "single points of a free atom or molecule in VASP, in several spin states (r²SCAN, r²SCAN+rVV10, PBEsol, RPBE) (1 atoms): 41 s on 16 vCPUs (AMD EPYC).", "r²SCAN single point in VASP, with Bader's charges by critic2 (84 atoms): 88 s on 32 vCPUs (AMD EPYC).", "single points in VASP (r²SCAN, HSE06), 2 runs (83 to 84 atoms): 894 to 2,118 s each on 32 vCPUs (AMD EPYC).", "single points of a free atom or molecule in VASP, in several spin states (r²SCAN, HSE06) (1 atoms): 42 s on 16 vCPUs (Intel Xeon)."]}